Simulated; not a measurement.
{"fragment": "HF", "formula": "HF", "covered_by": "F*, 15 in the cell, or 12.1 a nm²", "face": "tetragonal WSi₂(112)", "about": "Part of a network of reactions for the thermal atomic layer deposition of WSi2 on itself. The slab was cut from the crystal at rev-vdW-DF2's lattice (a = 3.226, c = 7.858 Å), and is 8.4 Å thick, with its lowest 57% of atoms held and Si outermost. In rev-vdW-DF2 it had the lowest surface energy of 19 endings of 9 low-index faces that aren't polar, each in its smallest cell, at chemical potentials midway between those of the film's equilibria with its two neighbouring solids. In rev-vdW-DF2's tests of this slab with Cl, CO and an adatom, a finer k-mesh than the energies' moved an energy of adsorption by up to 0.005 eV (0.3%), a wider cell (where the site was the same) by 0.04 eV (2.4%), and more held layers by 0.09 eV (5.5%), where the percentages are of those energies' mean size. Its outer atoms shift off their symmetric places, in patterns that lie within 0.02 eV a cell of one another. The film is taken to be this form of the crystal, though it may grow in another, or be amorphous.", "method": "Plane-wave PAW DFT in our DFT code. rev-vdW-DF2 made the structures and vibrations, from starts that learned potentials proposed, and r²SCAN+rVV10, optB88-vdW and RPBE are single points on those structures. optB88-vdW is close kin to rev-vdW-DF2, so their agreement shows little. RPBE has no dispersion, so it binds large fragments too weakly, to the slab and to each other. A star marks what is adsorbed. Energies are electronic, with no zero-point energy unless they say so. PET-MAD ran with D3 dispersion. The slab is W24Si60, with its lowest 48 atoms held, in a cell of 1.24 nm² by 25 Å, with a dipole correction. Its k-mesh is 2×2 shifted for structures and 3×3 for energies, which are extrapolated from a Gaussian smearing of 0.2 eV. Each energy had a search for lower electronic states. rev-vdW-DF2's also tested for a magnet, and the other methods have spin only where it found one. In a bond or a structure the slab's atoms are marked (s) and the layer's (l), and z is from the slab's highest atom under the layer alone. Atoms count as bonded within 1.22 times the sum of their covalent radii plus 0.1 Å, and hollows of different stacking aren't told apart. Wavenumbers are with the slab held still, so by the reduced mass the stretch of a bond to one of its atoms is too low, by up to about half where that atom is much the lighter. The layer is held still too, so the stretch of a heavy atom's bond to one of its light atoms can be several times too low. The layer's copies are spectators, and whatever the equation names is added to them. Every structure has that same count, which stay whole on the slab but are arranged anew, and its energy is taken against the layer alone, as its own search arranged it, which needn't be the lowest way. What is added can squeeze the spectators into the rest of a small cell, which can cost more than on a wide face at this coverage. Only a metal atom that is added, bare or in a complex, may bond to spectators, and not if one of its ligands is their like. Any other bond to one counts as another species, and so as another step. Whether such a layer would form, or last at a process's temperature, isn't tested here.", "the_layer_alone_in_rev-vdW-DF2": {"copies_by_their_bonds": {"F to 1 Si": 10, "F to 1 Si and 1 W": 4, "F to 2 Si": 1}, "it_rebuilds_the_face": "It moves atoms of the slab by up to about 1.5 Å."}, "known_errors": ["Against 9 binding energies of H, O and small molecules on Ru, Rh and Ir, derived from measurements, the mean absolute error was 0.33 eV (29% of the mean size) in rev-vdW-DF2, 0.49 (43%) in r²SCAN+rVV10, 0.33 (29%) in optB88-vdW and 0.29 (25%) in RPBE. In rev-vdW-DF2, all of them were too strong. RPBE's error is mostly that of NH₃ and two alkanes, which it binds too weakly or not at all. In rev-vdW-DF2, 7 differences between them of over 0.2 eV (0.61 on average) were 25% off, and 100% had the right sign. So rev-vdW-DF2 missed our pass mark (0.2 eV and 25%, with differences under 50% off and 85% right in sign). Trends between faces are barely tested. No measured case had a halogen, a precursor or a large ligand, or was on Mo or a compound.", "That check is of clean faces. Among spectators only two values were checked, water's binding among O on Ru and CO's barrier to burning among O on Rh (with 0.44 of a layer, against the measured 0.5), and the mean absolute error was 0.18 eV (20% of the mean size) in rev-vdW-DF2, 0.33 (37%) in r²SCAN+rVV10, 0.18 (21%) in optB88-vdW and 0.27 (30%) in RPBE. These are too few for a pass.", "A lower arrangement may exist. A fragment that is no step's reactant has seldom had such a start.", "Of 161 random states and tops on covered faces, a search twice as long from another seed found one lower by over 0.1 eV for 29 (18%), by 1.12 eV at most, and only a higher one for 25. It found one for 1 of the 2 that had none.", "In 14 random cases with no spin in the narrower cells, VASP's r²SCAN+rVV10 gave the saddles' heights over their two ends within 0.008 eV of this program's on average (1.0% of their mean size), and 0.04 eV at worst."], "search": "The learned potential PET-MAD relaxed 124 starts, and then 64 changes to the lowest. Some were set aside, as one of the slab's atoms left its site (7 starts); a spectator rose out of contact with the slab (6 starts); it broke up (4 starts); it bonded to a spectator (4 starts). Another learned potential relaxed the lowest again. DFT relaxed 5 of the proposed structures.", "reaction": "HF(g) → HF*", "its_energy_eV": {"covered": {"rev-vdW-DF2": -0.31, "r²SCAN+rVV10": -0.43, "optB88-vdW": -0.36, "RPBE": 0.08, "range": "0.51 eV, 173% of their mean size (0.12 eV without RPBE)", "signs": "differ, but only by RPBE's"}, "clean": {"rev-vdW-DF2": -0.26, "r²SCAN+rVV10": -0.3, "optB88-vdW": -0.27, "RPBE": -0.08}}, "rise_from_the_clean_face_eV": {"rev-vdW-DF2": -0.05, "r²SCAN+rVV10": -0.12, "optB88-vdW": -0.09, "RPBE": 0.16, "range": "0.28 eV, 267% of their mean size (0.07 eV without RPBE)", "signs": "differ, but only by RPBE's"}, "in_rev-vdW-DF2": {"bonded": "it lies clear of the slab", "bonded_on_the_clean_face": "no bond to the slab", "bonds_to_the_slab_Å": "none, and the nearest contact is 2.90 Å", "own_bonds_Å": {"F1–H2": 0.94}, "bader_charge_e": -0.01, "bader_charges_e": {"F1": -0.73, "H2": 0.72}, "work_function_eV": {"the_layer_alone": 6.52, "with_it": 6.47}, "wavenumbers_cm-1": "76 95 172 449 541 3688", "to_the_nearest_spectators_Å": ["H2–F(l) 1.81", "H2–F(l) 2.49", "F1–F(l) 2.66"], "structure_Å": "F1 0.00 0.00 1.17; H2 -0.81 -0.43 1.37; F(l) -2.54 -0.94 1.11; F(l) -0.87 -2.91 1.11; F(l) 2.64 0.31 1.21"}, "notes_on_the_results": {"doubts": ["HF*, with the layer, moves an atom of the slab by about 1.46 Å, so it doesn't simply lie on the face as that was cut.", "In rev-vdW-DF2 1 of 5 starts of HF* didn't stay as they were. The lowest of those moved an atom of the surface by 2.1 Å, 0.27 eV above the given state."]}, "run_times": ["a search for a fragment's layers with the learned potential PET-MAD (113 atoms): 4,293 s on 16 vCPUs (AMD EPYC).", "anneals by molecular dynamics, and relaxations with a learned potential, and not DFT (99 atoms): 111 s on one shared H100.", "relaxations with a learned potential, and not DFT, 2 runs (99 to 101 atoms): 2 to 3 s each on one shared H100.", "rev-vdW-DF2 relaxation of a slab in our DFT code, 10 runs (99 to 101 atoms): 69 to 239 s each on 16 vCPUs (AMD EPYC, Intel Xeon).", "rev-vdW-DF2 single point on a slab in our DFT code, with a search for lower electronic states, 3 runs (99 to 101 atoms): 65 to 290 s each on 16 vCPUs (AMD EPYC, Intel Xeon).", "a search for a fragment's poses with the learned potential PET-MAD (86 atoms): 219 s on 16 vCPUs (AMD EPYC).", "a search for a fragment's poses among spectators with the learned potential PET-MAD (101 atoms): 620 s on 16 vCPUs (AMD EPYC).", "r²SCAN+rVV10 single point on a slab in our DFT code, with a search for lower electronic states, 2 runs (99 to 101 atoms): 165 to 172 s each on 16 vCPUs (AMD EPYC, Intel Xeon).", "optB88-vdW single point on a slab in our DFT code, with a search for lower electronic states, 2 runs (99 to 101 atoms): 39 to 46 s each on 16 vCPUs (AMD EPYC).", "RPBE single point on a slab in our DFT code, with a search for lower electronic states, 2 runs (99 to 101 atoms): 37 to 41 s each on 16 vCPUs (AMD EPYC).", "rev-vdW-DF2 force constants of an adsorbate by finite differences in our DFT code (101 atoms): 210 s on 16 vCPUs (AMD EPYC)."]}